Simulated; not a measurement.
{"material": "amorphous SiO₂/largely crystalline HfO₂ with an oxide layer of 75% W and 25% Ge", "family": "dipole layers between amorphous silica and largely crystalline hafnia", "design": {"dopant": "W", "codopant": "Ge", "share": 25}, "added_cations_1e14_per_cm2": {"Ge": 1.81, "W": 5.44}, "method": "Learned potentials made this structure. NEP89 quenched the two films, and PET-MAD relaxed them, and then, with every mass set to 25 u, melted the middle of the stack at 5000 K, held it at 3200 K for 4.5 ps, cooled it to 1400 K in 9 ps and then to 100 K, and relaxed it. r²SCAN at 500 eV (PAW, Γ point, dipole correction) then relaxed it for up to 12 steps, towards 0.12 eV/Å. Atoms tagged 0 stayed where the potentials put them, and those tagged 2 moved as one body. The undoped stacks' and crystalline oxides' values were calculated beforehand in the DFT code, with the same PAW files. A threshold shift is the vacuum step of a blank, which is the same stack with a layer of HfO₂, less this stack's.", "check_against_measurements": "This method missed its check: for six elements, differences between mean shifts were 0.32 V off, where 0.25 was allowed and predicting no change gives 0.44. That supports a large change's direction, and not its size. The other quantities are unchecked. No measured shift was compared for Ge. No measured shift was compared for W.", "limits": "There is no silicon channel, gate metal or fixed charge, and the layer was put at the interface by hand. The potentials have no explicit long-range electrostatics. PET-MAD's energies favour large dipoles more than r²SCAN's do, so it probably exaggerates differences between layers. The slab's free faces can set its gap. The melt's height is fixed by an assumed volume for each oxide, which the added thickness mostly repeats.", "note": "This is one small glass. Its step scatters from glass to glass by 0.6 to 1.2 V, depending on the layer, so only the mean of many is a prediction. A state's shares are as the DFT code divides it among the atoms, and another division would give other shares.", "zero_of_the_shifts": "The blank only adds HfO₂ to HfO₂, which should shift nothing, yet its vacuum step lies 0.26 ± 0.05 V from that of the stack with no layer, for an unknown cause. So the zero of these shifts is unsure by about that much, and those from the blank were mostly more negative than the measured ones.", "threshold_shift_of_all_cells_V": {"mean": -0.291, "standard_error": 0.09, "cells": 120, "mean_from_the_stack_with_no_layer": -0.028}, "r2SCAN": {"vacuum_step_hafnia_less_silica_eV": -1.282, "slab_gap_eV": 3.239, "highest_filled_state_shares": {"O": 0.96, "Si": 0.0, "Hf": 0.03, "W": 0.0, "Ge": 0.0}, "lowest_empty_state_shares": {"O": 0.37, "Si": 0.01, "Hf": 0.03, "W": 0.59, "Ge": 0.0}, "threshold_shift_V": -0.495, "largest_force_left_eV_per_angstrom": 0.112, "dopants": {"Ge": {"effective_coordination_number": 4.39, "oxygen_bond_angstrom": 1.787, "share_of_its_oxygens_on_Si": 0.22, "share_of_its_oxygens_on_Hf": 0.33}, "W": {"effective_coordination_number": 4.46, "oxygen_bond_angstrom": 1.83, "share_of_its_oxygens_on_Si": 0.11, "share_of_its_oxygens_on_Hf": 0.56}}, "Si_O_Si_bridges": 44, "oxygens_on_one_Si": 8, "O_O_bonds": 0}, "structure_from_the_learned_potentials": {"cell_angstrom": [10.5, 10.5, 31.0], "elements": "O O Si O Si Si Si O O O O Si O O O O O O O Si O Si O Si O Si Si O O Si O Si O O O O O Si O O Si O Si Si O O Si O O O O Si Si O O O Si O Si O O O O O O O O Si O Si Si O O O O O Hf O O Hf Hf Hf O O Hf O O O O O Hf O O Hf Hf Hf Hf O O O O O Hf O Hf O O O Hf O O O O O O O Hf Hf Hf Hf Hf O Hf Hf O O O O O O Hf O O Hf O O O Hf O O Hf O O O W O O O O O W O O O O O W O O O W O Ge Ge O O O W O O O W O O", "tags": "101011100100100101101010100100100100001110111010000001001110011101100010112121111111211222211212121111211221211222221111112121111111211112211111111111111111111111111111111111", "positions_angstrom": [[3.792, 1.346, 10.112], [4.858, 1.587, 7.734], [5.117, 7.05, 9.525], [4.294, 5.002, 6.812], [10.014, 2.744, 12.033], [2.201, 3.716, 12.316], [8.83, 6.154, 14.247], [9.667, 4.363, 6.216], [8.791, 8.791, 8.36], [1.114, 2.621, 11.819], [9.619, 6.216, 7.88], [8.195, 3.984, 6.837], [4.564, 6.366, 10.869], [8.882, 0.385, 5.265], [7.023, 5.058, 6.481], [9.663, 3.62, 10.721], [2.601, 3.229, 6.0], [3.813, 6.302, 13.418], [7.355, 2.543, 10.505], [2.325, 1.642, 6.101], [9.655, 9.929, 19.307], [7.65, 1.052, 6.111], [2.445, 0.323, 11.964], [9.894, 7.629, 8.616], [4.88, 0.79, 12.729], [5.708, 5.776, 7.069], [1.197, 8.036, 6.34], [9.191, 6.187, 12.656], [0.794, 8.129, 7.938], [0.125, 5.529, 6.786], [9.663, 9.504, 16.5], [8.999, 10.402, 8.365], [2.305, 1.253, 7.704], [2.396, 7.717, 11.739], [0.942, 1.291, 5.358], [7.701, 0.554, 7.663], [5.988, 5.991, 8.656], [3.509, 1.893, 8.611], [5.93, 8.41, 9.803], [7.097, 8.911, 16.988], [3.309, 6.351, 11.86], [0.524, 9.231, 5.488], [6.541, 8.882, 11.225], [3.76, 1.356, 11.743], [9.755, 3.471, 13.437], [8.339, 3.732, 8.434], [0.312, 4.091, 14.498], [3.242, 3.494, 8.621], [4.696, 9.592, 7.177], [5.389, 7.23, 6.407], [7.774, 2.646, 6.058], [4.857, 0.524, 6.476], [4.173, 8.086, 7.085], [7.869, 5.388, 10.523], [3.883, 7.493, 8.578], [3.593, 0.827, 5.492], [8.226, 3.87, 10.029], [5.447, 8.652, 12.368], [8.706, 6.643, 11.191], [1.544, 5.079, 7.446], [6.196, 0.616, 5.578], [9.097, 1.414, 12.124], [5.068, 10.463, 15.916], [9.897, 7.193, 10.196], [0.556, 6.672, 5.719], [9.139, 0.553, 9.806], [2.39, 5.088, 11.468], [10.387, 0.167, 5.845], [2.803, 8.039, 6.224], [2.924, 4.26, 7.216], [8.07, 1.106, 10.902], [10.269, 0.291, 7.455], [5.017, 2.833, 22.455], [8.552, 1.118, 22.886], [6.104, 4.557, 23.911], [6.809, 5.977, 17.356], [1.829, 6.303, 24.888], [5.063, 6.311, 22.497], [7.542, 6.411, 21.111], [1.608, 6.444, 21.171], [4.866, 1.463, 17.281], [6.503, 3.208, 19.606], [3.828, 7.26, 17.016], [8.529, 7.926, 22.898], [9.514, 1.055, 24.666], [8.344, 1.197, 16.075], [3.156, 4.714, 21.181], [6.102, 1.057, 23.918], [8.3, 2.804, 25.013], [3.158, 8.055, 24.849], [6.992, 6.309, 23.293], [2.246, 6.231, 15.537], [5.641, 7.663, 19.099], [1.829, 9.801, 24.892], [4.094, 8.063, 23.004], [6.992, 2.806, 23.293], [1.519, 2.739, 17.345], [8.298, 6.299, 25.008], [8.003, 4.562, 19.293], [3.167, 9.176, 14.16], [2.321, 6.213, 19.201], [7.838, 9.778, 21.301], [9.516, 4.555, 24.653], [8.32, 7.55, 19.014], [5.193, 8.848, 17.328], [3.154, 1.053, 24.839], [0.077, 2.797, 23.95], [5.516, 5.032, 19.655], [6.992, 9.807, 23.296], [0.553, 3.094, 15.702], [2.549, 6.335, 23.047], [8.297, 9.801, 25.019], [0.076, 6.302, 23.952], [0.076, 9.801, 23.961], [6.101, 8.057, 23.92], [0.789, 4.55, 25.726], [4.088, 4.577, 23.02], [4.064, 1.063, 22.979], [9.273, 4.698, 20.975], [8.909, 1.007, 20.8], [1.369, 2.608, 21.258], [8.48, 4.573, 22.857], [9.514, 8.055, 24.662], [9.07, 8.11, 20.886], [3.156, 4.557, 24.838], [3.07, 8.028, 21.21], [4.75, 10.381, 18.434], [2.626, 9.798, 23.072], [0.394, 0.716, 21.299], [7.327, 2.574, 21.274], [3.572, 4.381, 19.294], [5.075, 9.82, 22.443], [0.789, 1.055, 25.735], [5.424, 9.838, 13.985], [4.661, 2.637, 19.076], [7.43, 5.318, 14.535], [6.374, 3.102, 17.073], [1.828, 2.802, 24.886], [0.788, 8.049, 25.733], [0.498, 8.352, 21.475], [1.957, 9.78, 21.072], [9.845, 2.816, 20.629], [3.187, 1.996, 16.637], [2.527, 2.821, 23.022], [4.109, 6.513, 15.261], [8.523, 4.009, 16.442], [10.171, 5.511, 14.897], [0.711, 4.581, 21.684], [0.929, 7.863, 17.393], [5.272, 7.894, 15.1], [2.091, 9.227, 12.774], [7.356, 9.869, 14.321], [10.053, 2.346, 18.054], [7.812, 7.941, 11.469], [7.635, 1.63, 18.87], [0.484, 9.225, 13.327], [0.36, 9.65, 17.927], [3.57, 2.88, 12.248], [2.823, 4.524, 17.404], [1.11, 0.595, 17.284], [1.701, 6.189, 17.389], [6.991, 10.447, 11.143], [6.881, 4.706, 16.113], [8.18, 9.077, 15.638], [1.768, 4.219, 13.777], [1.945, 3.042, 19.391], [0.343, 5.164, 17.567], [8.46, 2.386, 17.289], [10.16, 6.377, 20.373], [1.771, 9.433, 19.116], [2.953, 1.082, 21.216], [6.923, 6.444, 19.148], [5.054, 5.045, 15.633], [8.666, 7.578, 14.925]]}, "structure_after_r2SCAN": {"cell_angstrom": [10.5, 10.5, 31.0], "elements": "O O Si O Si Si Si O O O O Si O O O O O O O Si O Si O Si O Si Si O O Si O Si O O O O O Si O O Si O Si Si O O Si O O O O Si Si O O O Si O Si O O O O O O O O Si O Si Si O O O O O Hf O O Hf Hf Hf O O Hf O O O O O Hf O O Hf Hf Hf Hf O O O O O Hf O Hf O O O Hf O O O O O O O Hf Hf Hf Hf Hf O Hf Hf O O O O O O Hf O O Hf O O O Hf O O Hf O O O W O O O O O W O O O O O W O O O W O Ge Ge O O O W O O O W O O", "tags": "101011100100100101101010100100100100001110111010000001001110011101100010112121111111211222211212121111211221211222221111112121111111211112211111111111111111111111111111111111", "positions_angstrom": [[3.823, 1.36, 10.114], [4.858, 1.587, 7.734], [5.144, 7.086, 9.524], [4.294, 5.002, 6.812], [10.11, 2.837, 12.05], [2.308, 3.831, 12.297], [8.999, 6.285, 14.251], [9.667, 4.363, 6.216], [8.791, 8.791, 8.36], [1.204, 2.776, 11.757], [9.619, 6.216, 7.88], [8.195, 3.984, 6.837], [4.648, 6.448, 10.91], [8.882, 0.385, 5.265], [7.023, 5.058, 6.481], [9.681, 3.71, 10.757], [2.601, 3.229, 6.0], [3.985, 6.382, 13.487], [7.41, 2.565, 10.527], [2.325, 1.642, 6.101], [9.823, 10.161, 19.399], [7.65, 1.052, 6.111], [2.526, 0.462, 12.063], [9.894, 7.629, 8.616], [4.988, 0.912, 12.737], [5.708, 5.776, 7.069], [1.197, 8.036, 6.34], [9.258, 6.213, 12.643], [0.794, 8.129, 7.938], [0.125, 5.529, 6.786], [9.833, 9.607, 16.602], [8.999, 10.402, 8.365], [2.305, 1.253, 7.704], [2.553, 7.867, 11.87], [0.942, 1.291, 5.358], [7.701, 0.554, 7.663], [5.988, 5.991, 8.656], [3.509, 1.893, 8.611], [5.939, 8.459, 9.83], [7.286, 8.98, 16.984], [3.43, 6.478, 11.948], [0.524, 9.231, 5.488], [6.578, 8.927, 11.252], [3.852, 1.449, 11.744], [9.924, 3.491, 13.506], [8.339, 3.732, 8.434], [0.478, 4.183, 14.534], [3.242, 3.494, 8.621], [4.696, 9.592, 7.177], [5.389, 7.23, 6.407], [7.774, 2.646, 6.058], [4.857, 0.524, 6.476], [4.173, 8.086, 7.085], [7.871, 5.42, 10.516], [3.883, 7.493, 8.578], [3.593, 0.827, 5.492], [8.25, 3.903, 10.034], [5.516, 8.776, 12.439], [8.723, 6.66, 11.195], [1.544, 5.079, 7.446], [6.196, 0.616, 5.578], [9.209, 1.492, 12.109], [5.249, 10.635, 15.98], [9.904, 7.213, 10.194], [0.556, 6.672, 5.719], [9.178, 0.57, 9.796], [2.469, 5.251, 11.532], [10.387, 0.167, 5.845], [2.803, 8.039, 6.224], [2.924, 4.26, 7.216], [8.155, 1.144, 10.92], [10.269, 0.291, 7.455], [5.22, 3.063, 22.572], [8.744, 1.352, 23.023], [6.295, 4.788, 24.046], [7.027, 6.133, 17.467], [2.021, 6.535, 25.023], [5.258, 6.54, 22.633], [7.725, 6.622, 21.225], [1.813, 6.658, 21.292], [5.087, 1.634, 17.395], [6.694, 3.422, 19.75], [4.044, 7.403, 17.082], [8.718, 8.139, 23.029], [9.706, 1.286, 24.8], [8.572, 1.343, 16.244], [3.36, 4.919, 21.298], [6.294, 1.288, 24.053], [8.492, 3.036, 25.147], [3.35, 8.286, 24.984], [7.183, 6.541, 23.428], [2.431, 6.395, 15.615], [5.857, 7.855, 19.163], [2.021, 10.032, 25.026], [4.286, 8.292, 23.14], [7.184, 3.037, 23.428], [1.717, 2.916, 17.457], [8.49, 6.53, 25.143], [8.205, 4.764, 19.422], [3.334, 9.364, 14.281], [2.511, 6.398, 19.31], [8.057, 10.003, 21.45], [9.707, 4.786, 24.788], [8.534, 7.742, 19.126], [5.401, 9.01, 17.386], [3.346, 1.284, 24.974], [0.269, 3.028, 24.084], [5.707, 5.24, 19.762], [7.184, 10.038, 23.431], [0.759, 3.294, 15.814], [2.747, 6.555, 23.178], [8.489, 10.032, 25.153], [0.268, 6.534, 24.087], [0.268, 10.032, 24.096], [6.293, 8.288, 24.054], [0.981, 4.781, 25.86], [4.278, 4.808, 23.156], [4.257, 1.294, 23.116], [9.476, 4.9, 21.114], [9.12, 1.228, 20.933], [1.577, 2.829, 21.388], [8.674, 4.806, 22.994], [9.706, 8.286, 24.796], [9.26, 8.32, 21.015], [3.348, 4.788, 24.972], [3.257, 8.249, 21.339], [5.029, 10.542, 18.524], [2.823, 10.027, 23.205], [0.589, 0.932, 21.444], [7.549, 2.822, 21.41], [3.761, 4.581, 19.406], [5.274, 10.05, 22.572], [0.98, 1.286, 25.87], [5.585, 10.0, 14.044], [4.87, 2.84, 19.173], [7.604, 5.498, 14.638], [6.58, 3.284, 17.173], [2.019, 3.033, 25.021], [0.979, 8.281, 25.868], [0.682, 8.576, 21.6], [2.147, 10.002, 21.203], [10.065, 3.03, 20.758], [3.381, 2.125, 16.8], [2.733, 3.047, 23.161], [4.298, 6.649, 15.33], [8.725, 4.172, 16.509], [10.353, 5.63, 14.86], [0.907, 4.795, 21.832], [1.198, 8.087, 17.483], [5.434, 8.039, 15.118], [2.237, 9.373, 12.911], [7.52, 10.037, 14.388], [10.258, 2.586, 18.189], [7.812, 7.94, 11.494], [7.827, 1.864, 18.995], [0.645, 9.353, 13.497], [0.527, 9.841, 18.025], [3.675, 2.997, 12.174], [2.994, 4.704, 17.503], [1.232, 0.79, 17.348], [1.91, 6.395, 17.478], [7.089, 10.475, 11.19], [7.078, 4.872, 16.213], [8.389, 9.198, 15.659], [1.928, 4.257, 13.798], [2.146, 3.239, 19.505], [0.498, 5.448, 17.649], [8.669, 2.582, 17.414], [10.36, 6.584, 20.524], [1.917, 9.679, 19.24], [3.152, 1.304, 21.345], [7.138, 6.63, 19.254], [5.257, 5.19, 15.723], [8.907, 7.758, 14.846]]}, "run_times": ["melt and quench of 2 cells with the learned potential PET-MAD, 64 runs (174 atoms): 2,269 to 6,109 s each on 4 vCPUs (AMD EPYC, Intel Xeon).", "r²SCAN relaxation, 127 runs (174 atoms): 127 to 1,361 s each on 16 vCPUs (AMD EPYC, Intel Xeon).", "HSE06 single point, 4 runs (174 atoms): 421 to 807 s each on 16 vCPUs (AMD EPYC, Intel Xeon)."]}